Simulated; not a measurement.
{"formula": "Si2Se3S", "space_group": "Cm", "property": "band gap under pressure", "method": {"name": "r²SCAN+rVV10, from cells of slightly less and more volume with the shape and atoms relaxed, at 0 K", "program": "dft", "known_error": "In our tests of r²SCAN on nine mostly stiff crystals without moments, the gap's dE/d ln V was on average 1.0 eV from the measured one and its dE/dP 7 meV per GPa, though a soft crystal's error per GPa can be many times that."}, "notes": ["Its molecules, chains or layers are only weakly bound to one another, so the modulus, and any slope per GPa, is rough.", "The remaining notes are on the crystal's structure and ground state.", "The gap in r²SCAN+rVV10 is typically 20 to 30% too narrow, by our tests."], "caution": "Some of these results are doubtful; see the notes after them.", "structure": {"cell": {"a": 11.293, "b": 5.759, "c": 5.856, "beta": 121.02}, "sites": [["Si", "4b", 0, 0.2467, 0], ["Se", "2a", 0.1249, 0, 0.3472], ["Se", "2a", 0.3727, 0, 0.0863], ["Se", "2a", 0.6225, 0, 0.9012], ["S", "2a", 0.8865, 0, 0.6876]], "relaxed_in": "r²SCAN+rVV10", "starting_structure": "a calculated one from the Open Quantum Materials Database"}, "values": {"gap_slope_with_pressure_meV_per_GPa": -251, "gap_slope_with_log_volume_eV": 2.92, "least_direct_gap_slope_with_log_volume_eV": 1.49, "hydrostatic_bulk_modulus_GPa": 11.6}, "ground_state": {"method": "r²SCAN+rVV10", "program": "dft", "energy_above_hull_meV_per_atom": 17, "band_gap_eV": 2.26, "magnetic_order": "none"}, "notes_on_the_results": {"notes": ["With 2% less and more volume (steps of 0.02 in ln V), and the shape and atoms relaxed, the pressure changes by +0.25 and −0.21 GPa, which is a bulk modulus of 11.6 GPa. Each 1% of volume changes a by 0.43%, b by 0.09% and c by 0.49%, and the angles too.", "The r²SCAN+rVV10 gap changes by −59 meV when squeezed and by +58 meV when stretched, so dE/d ln V is 2.92 eV and dE/dP is −250.6 meV per GPa.", "The least direct gap changes by −29 meV when squeezed and by +30 meV when stretched, so its dE/d ln V is 1.49 eV and its dE/dP is −128.1 meV per GPa.", "Its elastic constants didn't settle whether the structure is mechanically stable, and these results are for it with its symmetry kept."]}, "run_times": {"this_property": ["r²SCAN+rVV10 relaxation in a fixed cell, 9 runs (6 atoms, 245 k-points): from 7 s (1 step) to 22 s (4 steps) on 16 vCPUs (AMD EPYC), summing to 2.0 min.", "r²SCAN+rVV10 single point with band energies, 3 runs (6 atoms, 60 k-points, bands at 67 k-points): 15 s each on 4 vCPUs (AMD EPYC), summing to 45 s.", "Together these used 36 vCPU-minutes."]}}